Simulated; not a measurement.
{"formula": "Nb2Ir2SnGe", "space_group": "Pm", "property": "Mössbauer parameters", "of": {"nucleus": "193Ir"}, "method": {"name": "r²SCAN", "program": "dft", "known_error": "These runs use's own PAW data, which differ from the ground state's."}, "notes": ["Spin–orbit coupling is left out, which can move the gradients at and beside Ir and Sn. In our tests it moved some heavy elements' by next to nothing, and Bi's in Bi₂Se₃ by over half.", "The remaining notes are on the crystal's structure and ground state.", "In an intermetallic compound, boride, carbide or silicide of a transition metal, the gap in r²SCAN can be too wide as well as too narrow."], "values": {"sites": {"Ir1": {"isomer_shift_mm_per_s": 1.18, "quadrupole_splitting_mm_per_s": -0.24, "Vzz_1e21_V_per_m2": -1.47, "asymmetry": 0.5, "Vzz_axis": "along c (along its bonds to Ge and Nb)"}, "Ir2": {"isomer_shift_mm_per_s": 1.05, "quadrupole_splitting_mm_per_s": 0.28, "Vzz_1e21_V_per_m2": 1.8, "asymmetry": 0.15, "Vzz_axis": "along its bonds to Nb and Sn"}, "Ir3": {"isomer_shift_mm_per_s": 1.15, "quadrupole_splitting_mm_per_s": -0.26, "Vzz_1e21_V_per_m2": -1.58, "asymmetry": 0.56, "Vzz_axis": "along b"}, "Ir4": {"isomer_shift_mm_per_s": 1.18, "quadrupole_splitting_mm_per_s": -0.16, "Vzz_1e21_V_per_m2": -1.06, "asymmetry": 0.24, "Vzz_axis": "at 79° to its shortest bond (to Nb)"}, "Ir5": {"isomer_shift_mm_per_s": 1.1, "quadrupole_splitting_mm_per_s": 0.15, "Vzz_1e21_V_per_m2": 0.96, "asymmetry": 0.34, "Vzz_axis": "along its bonds to Ge and Nb"}, "Ir6": {"isomer_shift_mm_per_s": 1.21, "quadrupole_splitting_mm_per_s": 0.22, "Vzz_1e21_V_per_m2": 1.32, "asymmetry": 0.62, "Vzz_axis": "at 40° to its shortest bond (to Nb)"}, "Ir7": {"isomer_shift_mm_per_s": 1.12, "quadrupole_splitting_mm_per_s": -0.42, "Vzz_1e21_V_per_m2": -2.7, "asymmetry": 0.17, "Vzz_axis": "towards a neighbouring Nb"}, "Ir8": {"isomer_shift_mm_per_s": 1.11, "quadrupole_splitting_mm_per_s": -0.39, "Vzz_1e21_V_per_m2": -2.44, "asymmetry": 0.48, "Vzz_axis": "along a (along its bonds to Ge and Nb)"}}, "mean_isomer_shift_mm_per_s": 1.14}, "structure": {"cell": {"a": 10.559, "b": 4.308, "c": 10.571, "beta": 109.48}, "sites": [["Nb", "1a", 0, 0, 0], ["Nb", "1a", 0.2442, 0, 0.752], ["Nb", "1a", 0.4945, 0, 0.4897], ["Nb", "1a", 0.7496, 0, 0.2473], ["Nb", "1b", 0.1217, 0.5, 0.3664], ["Nb", "1b", 0.37, 0.5, 0.1227], ["Nb", "1b", 0.6263, 0.5, 0.8763], ["Nb", "1b", 0.8697, 0.5, 0.6218], ["Ir", "1a", 0.2433, 0, 0.9992], ["Ir", "1a", 0.4975, 0, 0.7479], ["Ir", "1a", 0.7404, 0, 0.4909], ["Ir", "1a", 0.9997, 0, 0.2433], ["Ir", "1b", 0.1199, 0.5, 0.6294], ["Ir", "1b", 0.3699, 0.5, 0.3643], ["Ir", "1b", 0.6293, 0.5, 0.1282], ["Ir", "1b", 0.878, 0.5, 0.8781], ["Sn", "1a", 0.4976, 0, 0.9995], ["Sn", "1a", 0.7478, 0, 0.7469], ["Sn", "1a", 0.9971, 0, 0.4964], ["Sn", "1b", 0.3703, 0.5, 0.6204], ["Ge", "1a", 0.247, 0, 0.2459], ["Ge", "1b", 0.1215, 0.5, 0.8748], ["Ge", "1b", 0.6215, 0.5, 0.37], ["Ge", "1b", 0.8742, 0.5, 0.1228]], "relaxed_in": "r²SCAN", "starting_structure": "a calculated one from the Open Quantum Materials Database"}, "ground_state": {"method": "r²SCAN", "program": "dft", "energy_above_hull_meV_per_atom": 16, "magnetic_order": "none"}, "notes_on_the_results": {"notes": ["The parameters are for atoms at rest. Velocities are for the γ ray of 73 keV. The splitting has the sign of eQVzz, for the ground level's tabulated quadrupole moment Q of +751 mb (Stone, IAEA, INDC(NDS)-0833, 2021). A site's number counts its element's sites in the structure's order.", "By Löwdin's projections in the DFT code, Ir2's d orbitals hold 8.03 electrons, and dxy + dx²−y² − (dxz + dyz)/2 − dz² is 0.00, with z along the axis of Vzz; Ir7's d orbitals hold 7.98 electrons, and dxy + dx²−y² − (dxz + dyz)/2 − dz² is 0.00, with z along the axis of Vzz; Ir8's d orbitals hold 7.98 electrons, and dxy + dx²−y² − (dxz + dyz)/2 − dz² is 0.00, with z along the axis of Vzz. These counts move charge from anions to cations, so they compare only between sites with like neighbours, and to about 0.03 electron. A positive imbalance makes Vzz more positive, but uneven p orbitals, which aren't counted, often outweigh it.", "The isomer shift is against Ir metal, from the density at the nucleus by a straight line that is fitted to the measured shifts of 7 sites. So few sites make the known error itself unsure, and five of them are complex ions, which we calculated in salts of our own choice."]}, "run_times": {"this_property": ["r²SCAN single point with electric field gradients (24 atoms, 84 k-points): 7.1 min on 4 vCPUs (Intel Xeon).", "r²SCAN single point (24 atoms, 84 k-points): 46 s on 16 vCPUs (AMD EPYC).", "Together these used 41 vCPU-minutes."]}}